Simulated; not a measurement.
{"formula": "Na3Be2F8", "space_group": "R-3m", "property": "relaxed structure and formation energy", "method": {"name": "r²SCAN", "program": "dft", "known_error": "On oxides and halides in our tests, it missed measured formation enthalpies by 0.07 eV per atom and volumes by 1% on average. Its competing phases and elements may have used any of our builds. Put on one zero, their energies agreed within 0.13 meV per atom in nine of ten, but about one magnetic run in fifty ended in another state."}, "notes": ["A learned potential took the relaxation's first steps, and DFT finished it. No distortion of lower symmetry was looked for, except any that an order of spins or orbitals brings, so the crystal may be unstable against one.", "The hull is built from a list of measured and predicted phases of these elements, in the same method. Most of those were relaxed by a learned potential and then loosely by DFT, which in a few left the potential's cell as it was.", "The states at the Fermi level are averaged over about 0.1 eV.", "A label such as Na1 counts that element's sites, in the structure's order.", "The formation energy is relative to bcc Na, hcp Be and F₂ molecules.", "Our list of phases has no other structure of this formula, so none was compared.", "r²SCAN can give a metal moments that are too large, or that the real one lacks, and can choose the wrong order."], "caution": "Some of these results are doubtful; see the notes after them.", "values": {"formation_energy_eV_per_atom": -2.962, "energy_above_hull_meV_per_atom": 73, "cohesive_energy_eV_per_atom": 4.34, "band_gap_eV": 0.0, "states_at_fermi_level_per_eV_per_atom": 0.93, "unenhanced_sommerfeld_coefficient_mJ_per_K2_per_mol_of_atoms": 2.2, "density_g_per_cm3": 2.79, "volume_Å3_per_atom": 10.95, "magnetic_order": "ferromagnetic", "kind_of_order_is_decided_in_this_method": false, "net_moment_μB_per_formula_unit": 1.0, "dimensions_of_bonding": 3, "is_polar": false, "nearest_neighbours_Å": {"Be–F": 1.54, "Na–F": 2.2}, "neighbours": {"Na1": "12 F (6 at 2.37 and 6 at 3.04 Å) [distorted NaF₁₂ icosahedron]", "Na2": "10 F (1 at 2.20, 3 at 2.35 and 6 at 2.71 Å)", "Be": "4 F at 1.54 Å [BeF₄ tetrahedron]", "F1": "1 Be at 1.54 Å and 4 Na (1 at 2.20 and 3 at 3.04 Å)", "F2": "1 Be at 1.54 Å and 4 Na (1 at 2.35, 1 at 2.37 and 2 at 2.71 Å)"}, "shortest_distances_of_other_pairs_Å": {"Na–Na": 3.21, "Na–Be": 3.24, "Be–Be": 3.42}, "lowest_mixture_of_other_formulas": [{"formula": "Na2BeF4", "space_group": "Pnma", "share_of_atoms": 0.538, "formation_energy_eV_per_atom": -3.252, "structure_is_from": "the Materials Project"}, {"formula": "NaBeF3", "space_group": "C2/c", "share_of_atoms": 0.385, "formation_energy_eV_per_atom": -3.33, "structure_is_by_analogy": true}, {"formula": "F2", "space_group": "C2/c", "share_of_atoms": 0.077, "formation_energy_eV_per_atom": -0.048, "structure_is_from": "the Materials Project"}], "energy_above_that_mixture_meV_per_atom": 73}, "structure": {"cell": {"a": 5.241, "c": 17.958}, "sites": [["Na", "3a", 0, 0, 0], ["Na", "6c", 0, 0, 0.1967], ["Be", "6c", 0, 0, 0.4049], ["F", "6c", 0, 0, 0.3192], ["F", "18h", 0.1606, 0.8394, 0.5674]], "relaxed_in": "r²SCAN", "before_relaxation": {"source": "a calculated one from the Alexandria database", "space_group": "R-3m", "cell": {"a": 5.372, "c": 18.206}, "sites": [["Na", "3a", 0, 0, 0], ["Na", "6c", 0, 0, 0.1964], ["Be", "6c", 0, 0, 0.4048], ["F", "6c", 0, 0, 0.3193], ["F", "18h", 0.1589, 0.8411, 0.568]]}}, "notes_on_the_results": {"notes": ["A rougher run with slight opposed spins ended close enough in energy to parallel spins that those may not be the lowest, so the kind of order isn't decided.", "Through its 12 F, Na1 shares faces with 8 Na, and edges with 6 Na and 6 Be. Through its 10 F, Na2 shares faces with 7 Na, edges with 3 Be, and corners with 6 Na and 4 Be. Through its 4 F, Be shares edges with 6 Na, and corners with 4 Na.", "The crystal's carriers and moments are those of holes in its anions' p bands. A functional without exact exchange spreads such holes too far, and so can a hybrid on the same symmetric structure. A real crystal would probably trap them, on single anions or in bonds between two, and not be a magnetic metal."]}, "run_times": {"relaxation_and_ground_state": ["The learned potential PET-MAD, first guess at the structure, which DFT may not use (13 atoms): 11 s on 4 vCPUs (AMD EPYC).", "r²SCAN single point, 9 runs (13 atoms): from 8 s (196 k-points, light settings) to 25 s (196 k-points, spin-polarised, light settings) on 4 vCPUs (Intel Xeon), summing to 2.3 min.", "r²SCAN single point, 4 runs (spin-polarised): from 6 s (26 atoms, 98 k-points, light settings) to 16 s (13 atoms, 196 k-points, light settings) on 16 vCPUs (Intel Xeon), summing to 47 s.", "r²SCAN relaxation, 2 runs (13 atoms, 245 k-points, 6 steps): 10 s and 13 s (spin-polarised) on 16 vCPUs (Intel Xeon).", "r²SCAN single point with band energies, 2 runs (13 atoms, 675 k-points, spin-polarised): 11 s (bands at 13 k-points) and 15 s (bands at 165 k-points) on 16 vCPUs (Intel Xeon).", "Together these used 35 vCPU-minutes."]}}